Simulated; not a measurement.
{"formula": "CuV4O11", "space_group": "Cm", "property": "phonon spectrum", "method": {"name": "harmonic phonons by finite displacements in r²SCAN", "program": "Our DFT code for the forces and phonopy 4.13 for the interpolation, with our own scripts for the force constants and sums", "known_error": "In our tests of r²SCAN, 11 of 136 crystals with a measured structure had an imaginary mode, and in 7 crystals whose lowest mode was at 20i to 73i cm⁻¹, VASP's lay within 9 cm⁻¹ of it."}, "notes": ["The force constants are from frozen waves at 6 distinct wavevectors, on a superlattice that is at least 7 Å across.", "The LO–TO splitting is from Born charges and ε∞ found by perturbation theory in our DFT code with PBEsol+U, on the crystal as relaxed in PBEsol+U, with a U of 7 eV on Cu and 2.4 eV on V, so the longitudinal modes and the highest frequency are less sure than the rest.", "The optical frequencies at Γ are without the shift of the longitudinal modes.", "The zone's boundary is listed only where a wave doubles the cell.", "The dispersion's lines are in the reciprocal axes of the conventional cell, and run from Γ up to the wave that doubles the primitive cell. A point with * is interpolated, which is least sure for the lowest branches, and can make a real mode imaginary. At ζ = 0 the longitudinal modes have their shift for that direction. On a superlattice under 10 Å across, a low mode with * can be off by half or more, as one was in our test of HfVGe.", "A negative frequency is an imaginary one.", "Wavevectors q are in the reciprocal axes of the conventional cell.", "The remaining notes are on the crystal's structure and ground state.", "r²SCAN can choose the wrong magnetic order, or give one to a crystal that really has none."], "caution": "Some of these results are doubtful; see the notes after them.", "values": {"has_imaginary_modes": true, "most_imaginary_frequency_cm-1": -90, "most_imaginary_at": "q = (0, 0, 1/2)", "highest_frequency_cm-1": 1034, "optical_frequencies_at_gamma_cm-1": [-80, 85, 98, 114, 118, 152, 159, 163, 174, 202, 218, 222, 231, 233, 247, 265, 271, 274, 293, 294, 298, 315, 315, 334, 352, 376, 390, 418, 451, 460, 470, 477, 505, 510, 532, 609, 653, 694, 714, 805, 856, 904, 930, 991, 1006], "highest_longitudinal_frequency_at_gamma_cm-1": 1034, "frequencies_at_zone_boundary_cm-1": {"q = (0, 0, 1/2)": [-90, -44, 65, 74, 95, 97, 133, 138, 139, 150, 160, 170, 199, 210, 221, 233, 234, 258, 262, 270, 278, 294, 295, 300, 316, 321, 335, 346, 378, 390, 422, 448, 455, 477, 482, 505, 523, 531, 625, 653, 694, 715, 820, 867, 930, 962, 989, 1022], "q = (1, 0, 1/2)": [-74, 66, 74, 84, 88, 101, 113, 121, 138, 150, 154, 179, 204, 212, 225, 229, 233, 256, 260, 270, 274, 286, 298, 304, 317, 335, 344, 354, 386, 395, 419, 444, 463, 472, 490, 512, 520, 542, 604, 652, 695, 726, 810, 889, 925, 973, 984, 1020], "q = (1, 0, 0)": [-74, -25, 54, 84, 87, 105, 126, 134, 145, 157, 160, 183, 203, 211, 214, 229, 241, 259, 263, 269, 270, 288, 300, 310, 316, 335, 349, 351, 377, 402, 419, 463, 467, 472, 476, 510, 512, 540, 610, 652, 695, 733, 861, 877, 906, 980, 1000, 1005], "q = (1/2, 1/2, 1/2)": [64, 91, 108, 115, 131, 141, 143, 151, 166, 177, 188, 197, 214, 222, 239, 246, 254, 258, 275, 299, 325, 337, 357, 366, 376, 392, 395, 411, 416, 425, 447, 454, 470, 479, 495, 498, 501, 617, 689, 699, 758, 795, 835, 891, 910, 934, 957, 976], "q = (1/2, 1/2, 0)": [70, 94, 104, 124, 128, 142, 145, 157, 172, 182, 194, 207, 210, 214, 236, 246, 248, 251, 269, 286, 320, 350, 356, 361, 383, 389, 396, 410, 417, 424, 446, 463, 471, 481, 494, 496, 501, 616, 690, 696, 763, 813, 828, 871, 916, 934, 958, 975]}, "dispersion_cm-1": {"(ζ, 0, 0)": {"ζ = 0": [-80, 0, 0, 0, 85, 101, 118, 138, 153, 161, 163, 175, 214, 218, 231, 233, 242, 247, 265, 271, 281, 293, 297, 308, 315, 334, 346, 361, 378, 395, 419, 456, 468, 477, 480, 505, 510, 540, 615, 653, 694, 763, 845, 880, 905, 977, 1006, 1014], "ζ = 1/2*": [-77, -16, 34, 67, 84, 94, 127, 130, 139, 162, 170, 186, 202, 215, 223, 232, 244, 252, 262, 270, 276, 290, 299, 308, 315, 334, 347, 357, 376, 403, 417, 459, 468, 474, 478, 509, 510, 540, 613, 652, 694, 747, 855, 879, 905, 979, 1004, 1009], "ζ = 1": [-74, -25, 54, 84, 87, 105, 126, 134, 145, 157, 160, 183, 203, 211, 214, 229, 241, 259, 263, 269, 270, 288, 300, 310, 316, 335, 349, 351, 377, 402, 419, 463, 467, 472, 476, 510, 512, 540, 610, 652, 695, 733, 861, 877, 906, 980, 1000, 1005]}, "(0, ζ, 0)": {"ζ = 0": [0, 0, 0, 56, 93, 98, 114, 134, 152, 159, 164, 174, 202, 222, 229, 233, 242, 247, 269, 274, 283, 294, 298, 308, 315, 326, 352, 363, 376, 390, 418, 451, 460, 470, 492, 510, 532, 609, 653, 694, 714, 805, 819, 856, 904, 930, 991, 1006], "ζ = 1/2*": [70, 88, 114, 120, 128, 135, 144, 161, 179, 187, 191, 202, 208, 213, 235, 241, 252, 260, 267, 282, 323, 345, 354, 369, 380, 387, 398, 411, 416, 421, 447, 463, 472, 480, 493, 498, 501, 616, 689, 698, 769, 799, 837, 870, 916, 933, 958, 974], "ζ = 1": [-74, -25, 54, 84, 87, 105, 126, 134, 145, 157, 160, 183, 203, 211, 214, 229, 241, 259, 263, 269, 270, 288, 300, 310, 316, 335, 349, 351, 377, 402, 419, 463, 467, 472, 476, 510, 512, 540, 610, 652, 695, 733, 861, 877, 906, 980, 1000, 1005]}, "(0, 0, ζ)": {"ζ = 0": [-80, 0, 0, 0, 85, 109, 118, 125, 152, 161, 163, 180, 209, 218, 227, 231, 238, 250, 265, 271, 274, 293, 295, 299, 315, 316, 334, 352, 379, 390, 418, 452, 461, 474, 477, 505, 525, 532, 621, 653, 694, 715, 816, 875, 924, 964, 991, 1028], "ζ = 1/4*": [-85, -36, 40, 56, 93, 99, 126, 129, 151, 154, 162, 174, 207, 214, 221, 232, 236, 255, 264, 271, 276, 293, 296, 299, 315, 319, 334, 348, 379, 390, 420, 450, 458, 477, 478, 505, 524, 532, 623, 653, 694, 715, 818, 871, 927, 963, 990, 1025], "ζ = 1/2": [-90, -44, 65, 74, 95, 97, 133, 138, 139, 150, 160, 170, 199, 210, 221, 233, 234, 258, 262, 270, 278, 294, 295, 300, 316, 321, 335, 346, 378, 390, 422, 448, 455, 477, 482, 505, 523, 531, 625, 653, 694, 715, 820, 867, 930, 962, 989, 1022]}}, "density_of_states": {"bin_width_cm-1": 100, "percent_of_modes": [6, 18, 19, 16, 15, 4, 6, 4, 5, 8, 1], "percent_imaginary": 0.6}, "mean_frequency_cm-1": null, "zero_point_energy_meV_per_atom": null, "vibrational_entropy_J_per_K_mol_atoms": null, "isochoric_heat_capacity_J_per_K_mol_atoms": null}, "structure": {"cell": {"a": 15.098, "b": 3.519, "c": 7.192, "beta": 105.97}, "sites": [["Cu", "2a", 0, 0, 0], ["V", "2a", 0.1112, 0, 0.667], ["V", "2a", 0.3372, 0, 0.6906], ["V", "2a", 0.6725, 0, 0.3565], ["V", "2a", 0.8771, 0, 0.3373], ["O", "2a", 0.0049, 0, 0.5219], ["O", "2a", 0.0957, 0, 0.8857], ["O", "2a", 0.1893, 0, 0.4347], ["O", "2a", 0.2622, 0, 0.8146], ["O", "2a", 0.3767, 0, 0.4111], ["O", "2a", 0.4421, 0, 0.8529], ["O", "2a", 0.5734, 0, 0.1948], ["O", "2a", 0.6391, 0, 0.6125], ["O", "2a", 0.7538, 0, 0.2234], ["O", "2a", 0.828, 0, 0.601], ["O", "2a", 0.9155, 0, 0.147]], "relaxed_in": "r²SCAN", "starting_structure": "a calculated one from the Materials Project"}, "ground_state": {"method": "r²SCAN", "program": "our DFT code", "energy_above_hull_meV_per_atom": 33, "magnetic_order": "ferromagnetic", "kind_of_order_is_decided_in_this_method": false}, "notes_on_the_results": {"notes": ["There are imaginary modes at 4 of the 6 wavevectors that were calculated. The lowest calculated mode is 90i cm⁻¹ at q = (0, 0, 1/2). It has 66% of its kinetic energy on V and 33% on O, and moves the atoms mostly along b. V moves furthest. So the crystal would distort at 0 K, unless zero-point motion prevents it. Heat can make such a structure stable, which harmonic phonons can't show.", "The sums over the modes don't count as values, since they need every mode to be real. With every imaginary mode, which is 0.6% of all, taken as a real one of the same size, the sums over the zone give a mean frequency of 403 cm⁻¹, a zero-point energy of 75.0 meV per atom, and at 298 K an entropy of 18.5 and a heat capacity of 18.1 J/(K·mol of atoms). The lowest gap in the spectrum runs from 897 to 904 cm⁻¹.", "The forces are those of its calculated ferromagnetic order at 0 K.", "The remaining notes are on the crystal's structure and ground state.", "The magnetic order is undecided, since the lowest states are too close to rank with confidence.", "Without a U, the gap in r²SCAN of a compound with moments on an open d shell can be several times too narrow."]}, "run_times": {"this_property": ["Our DFT code, r²SCAN single point, 257 runs (spin-polarised): from 27 s (16 atoms, 160 k-points) to 2.2 min (32 atoms, 80 k-points) on 16 vCPUs (AMD EPYC), summing to 4.6 h.", "Our DFT code, PBEsol+U single point, 4 runs (16 atoms, spin-polarised): from 13 s (36 k-points, light settings) to 20 s (60 k-points) on 4 vCPUs (AMD EPYC), summing to 60 s.", "Our DFT code, PBEsol+U single point (16 atoms, 225 k-points, spin-polarised): 22 s on 16 vCPUs (AMD EPYC).", "Our DFT code, PBEsol+U search for the lowest filling of the orbitals, 2 runs (16 atoms, 15 k-points, spin-polarised, light settings): 11 to 26 s each on 4 vCPUs (AMD EPYC).", "Our DFT code, PBEsol+U relaxation (16 atoms, 60 k-points, spin-polarised, 10 steps): 26 s on 16 vCPUs (AMD EPYC).", "Our DFT code, PBEsol+U single point with band energies, 2 runs (16 atoms, 225 k-points, spin-polarised): 21 s (bands at 20 k-points) and 26 s (bands at 90 k-points) on 16 vCPUs (AMD EPYC).", "Our DFT code, PBEsol+U DFPT permittivity and Born charges with their ground state (16 atoms, 135 k-points, 240-point k-mesh for the field's response in a reduced basis, spin-polarised): 5.0 min on 16 vCPUs (AMD EPYC).", "phonopy, phonon spectrum and thermal properties from given force constants (16 atoms): 9 s on 4 vCPUs (AMD EPYC).", "phonopy, phonon density of states from given force constants (16 atoms): 4 s on 4 vCPUs (AMD EPYC).", "phonopy, phonon dispersion from given force constants (16 atoms): 2 s on 4 vCPUs (AMD EPYC).", "Together these used 76 vCPU-hours."]}}